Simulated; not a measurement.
{"formula": "Tb4ZrAl15", "space_group": "R-3m", "property": "electric field gradients and quadrupole couplings", "method": {"name": "r²SCAN", "program": "our DFT code", "known_error": "In our tests on 74 crystals, 83 quadrupole couplings of various elements lay typically 10% from the measured ones, and within 25% four times in five, though small ones can be far off."}, "notes": ["The gradients are for atoms at rest. Vzz is the tensor's principal value of largest size. A coupling is the size of eQVzz/h, for the isotope's tabulated quadrupole moment Q (Stone, IAEA, INDC(NDS)-0833, 2021). A site's number counts its element's sites in the structure's order.", "In our tests on five metals of lanthanides with 4f in the core, each relaxed in both codes, our DFT code's and VASP's gradients at atoms other than the lanthanide and Pt differed by up to a quarter, and small ones and their asymmetries by more.", "Any hyperfine field from the 4f moments of Tb is left out.", "The remaining notes are on the crystal's structure and ground state.", "Tb is calculated as trivalent, with its 4f electrons held in the core, so their moment and levels are left out. Its PAW file is pslibrary's, regenerated with an added f projector that was set by agreement with VASP."], "caution": "Some of these results are doubtful; see the notes after them.", "values": {"sites": {"Tb1": {"Vzz_1e21_V_per_m2": null}, "Tb2": {"Vzz_1e21_V_per_m2": null}, "Zr": {"Vzz_1e21_V_per_m2": 2.49, "asymmetry": 0.0, "isotope": "91Zr", "quadrupole_coupling_size_MHz": 10.6, "highest_NQR_line_MHz": 3.18}, "Al1": {"Vzz_1e21_V_per_m2": 1.83, "asymmetry": 0.25, "Vzz_axis": "at 48° to its shortest bond (to Al)", "isotope": "27Al", "quadrupole_coupling_size_MHz": 6.5, "highest_NQR_line_MHz": 1.93}, "Al2": {"Vzz_1e21_V_per_m2": -0.86, "asymmetry": 0.38, "Vzz_axis": "at right angles to c (towards a neighbouring Tb)", "isotope": "27Al", "quadrupole_coupling_size_MHz": 3.04, "highest_NQR_line_MHz": 0.889}, "Al3": {"Vzz_1e21_V_per_m2": 2.03, "asymmetry": 0.11, "Vzz_axis": "at 45° to its shortest bond (to Al)", "isotope": "27Al", "quadrupole_coupling_size_MHz": 7.18, "highest_NQR_line_MHz": 2.15}}}, "structure": {"cell": {"a": 6.018, "c": 35.831}, "sites": [["Tb", "6c", 0, 0, 0.131], ["Tb", "6c", 0, 0, 0.3997], ["Zr", "3a", 0, 0, 0], ["Al", "9e", 0.5, 0, 0], ["Al", "18h", 0.1517, 0.8483, 0.7313], ["Al", "18h", 0.1645, 0.8355, 0.1999]], "relaxed_in": "r²SCAN", "starting_structure": "a calculated one from the Materials Project"}, "ground_state": {"method": "r²SCAN", "program": "our DFT code", "energy_above_hull_meV_per_atom": 33, "magnetic_order_without_4f_moments": "none"}, "notes_on_the_results": {"notes": ["In 10²¹ V/m², Vzz comes out as +4.18 (asymmetry 0.00) at Tb1 and −1.17 (asymmetry 0.00) at Tb2. That isn't given as a value, since the 4f electrons are frozen as a round shell, which leaves out their own gradient.", "By Löwdin's projections, Al1's p orbital along the axis of Vzz holds 0.63 electrons, and the two across it 0.75 each on average; Al2's p orbital along the axis of Vzz holds 0.74 electrons, and the two across it 0.70 each on average; Al3's p orbital along the axis of Vzz holds 0.61 electrons, and the two across it 0.73 each on average. These counts move charge from anions to cations, so they compare only between sites with like neighbours, and to about 0.03 electron. In our tests an imbalance of under 0.2 electron followed the gradient poorly.", "At Zr, a coarser mesh of k-points may change the gradient by up to a quarter, or by 0.04 × 10²¹ V/m² where it is small."]}, "run_times": {"this_property": ["Our DFT code, r²SCAN single point with electric field gradients, 2 runs (20 atoms): 7 s (256 k-points) and 14 s (578 k-points) on 16 vCPUs (AMD EPYC).", "Our DFT code, r²SCAN single point (20 atoms, 256 k-points): 11 s on 16 vCPUs (AMD EPYC).", "Together these used 8.5 vCPU-minutes."]}}